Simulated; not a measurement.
{"formula": "RbHgCl3", "space_group": "C2/m", "property": "refractive index and optical absorption", "method": {"name": "r²SCAN+rVV10 by independent particles, moved to HSE06's gap, without excitons, local fields, phonons or spin–orbit coupling", "program": "dft", "known_error": "In our tests on 54 crystals with direct gaps over 1.2 eV, it missed the refractive index measured below the gap by 3% on average, while Abbe numbers were about a quarter too high, and absorption near the edge was often only half the measured."}, "notes": ["If p, d or f levels of Hg form a band edge, spin–orbit coupling mixes them, which can shrink the spread between polarisations.", "The onsets rest on HSE06's gap, which is too narrow in such halides, and leave out excitons, which lower a real edge and so take back part of that error. In our tests on five, that gap lay from 1.5 eV under the measured edge of absorption to 0.3 above it.", "The remaining notes are on the crystal's structure and ground state.", "The gap of a halide in r²SCAN+rVV10 is typically 25 to 35% too narrow, by our tests."], "caution": "The crystal's structure or ground state is in some doubt; see the notes after the results.", "values": {"refractive_index_at_long_wavelengths": 1.76, "electronic_permittivity": 3.11, "refractive_index_at_589_nm": 1.81, "refractive_index_at_589_nm_by_polarisation": {"at 33° from c": 1.73, "along b": 1.8, "at 31° from a": 1.88}, "birefringence_at_long_wavelengths": 0.133, "birefringence_at_589_nm": 0.149, "abbe_number": 25, "onset_of_direct_absorption_at_1_per_μm_eV": 4.09, "onset_above_band_gap_eV": 0.04, "onset_of_direct_absorption_at_10_per_μm_eV": 4.56, "direct_absorption_at_589_nm_per_μm": 0, "efficiency_of_an_ideal_solar_cell_0.5_μm_thick_by_direct_absorption_percent": 0.0}, "structure": {"cell": {"a": 13.441, "b": 9.966, "c": 4.541, "beta": 92.19}, "sites": [["Rb", "4i", 0.2244, 0, 0.2305], ["Hg", "4g", 0, 0.3032, 0], ["Cl", "4i", 0.3965, 0, 0.7455], ["Cl", "8j", 0.1322, 0.2061, 0.7184]], "relaxed_in": "r²SCAN+rVV10", "starting_structure": "a calculated one from the Alexandria database"}, "ground_state": {"method": "r²SCAN+rVV10", "program": "dft", "energy_above_hull_meV_per_atom": 43, "magnetic_order": "none"}, "notes_on_the_results": {"notes": ["Every transition is moved up by 0.91 eV, which makes the least direct gap 4.05 eV, as in HSE06. That is also its band gap.", "The transition across r²SCAN+rVV10's least direct gap, at Γ, is allowed: its Kane energy 2|p|²/m is 1.33 eV, as a mean over polarisations. Another strong transition lies only 0.12 eV higher, and isn't counted.", "Some polarisation reaches 1 per μm at 4.05 eV, and at 4.39 eV all of them do, a spread of 0.34 eV. The first polarisation lies along b and the last at 21° from a, 90° apart.", "Up to 11 eV, the mean ε₂, smoothed by 0.1 eV, has peaks of 2.8 at 5.4 eV, 2.4 at 6.6 eV and 4.1 at 10.2 eV.", "The remaining notes are on the crystal's structure and ground state.", "The crystal lies 43 meV per atom above another structure of this formula, one built by analogy with a form of RbCdCl₃, in space group Pnma."]}, "run_times": {"this_property": ["HSE06 single point (10 atoms, 16 k-points): 13 s on 16 vCPUs (Intel Xeon).", "r²SCAN+rVV10 single point with independent-particle optics (10 atoms, 54 k-points, 104 bands, k·p interpolation between the k-points): 93 s on 4 vCPUs (Intel Xeon).", "r²SCAN+rVV10 single point with independent-particle optics (10 atoms, 54 k-points, 1 k-point for the optics, 23 empty bands): 49 s on 4 vCPUs (Intel Xeon).", "Together these used 13 vCPU-minutes."]}}